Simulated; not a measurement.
{"material": "amorphous Si₈₉H₁₁ at 2.263 g/cm³", "nominal_atomic_percent": {"H": 11.0, "Si": 89.0}, "how_its_cells_were_made": "Learned potentials (NEPs) cooled 6 melts of about 109 atoms (starting temperature 2000 to 2200 K) at 4.6 to 300 K/ps, at the stated density. Of several coolings of each, the amorphous one of lowest energy was annealed by the learned potential PET-MAD. The amorphous ones were 4 from NEP89 and 2 from the NEP fitted to PBEsol. VASP, in r²SCAN+rVV10 without spin, then relaxed each glass's atoms at 0 K. Springs hindered gas molecules from forming while it was hot. The density is an input. So fast a quench leaves far more dangling bonds than a real film has, and the composition may really crystallise or unmix.", "cell": "Number 2 of 6. One cell's values scatter about the glass's.", "atoms_in_the_cell": {"H": 12, "Si": 97}, "structure": {"method": "A learned potential's quench, last relaxed in r²SCAN+rVV10 by our DFT code.", "cubic_cell_side_angstrom": 12.616, "positions_angstrom": {"H": [[0.19, 0.52, 2.41], [11.39, 3.06, 7.02], [10.34, 0.52, 3.98], [0.8, 4.38, 6.38], [9.26, 3.25, 5.46], [5.51, 0.0, 4.9], [12.56, 4.83, 4.16], [12.37, 2.61, 2.96], [10.11, 12.28, 1.11], [11.62, 6.25, 5.83], [7.87, 10.53, 4.1], [7.88, 12.17, 5.71]], "Si": [[3.07, 4.06, 3.64], [11.62, 12.5, 4.89], [3.1, 4.66, 1.33], [3.72, 4.91, 7.18], [1.4, 7.91, 11.14], [1.47, 10.93, 9.05], [10.43, 6.71, 8.92], [5.07, 4.97, 0.12], [1.23, 5.54, 3.88], [1.83, 2.87, 0.51], [6.4, 5.72, 1.93], [10.35, 10.71, 8.26], [12.31, 3.07, 1.54], [0.21, 8.93, 6.07], [2.32, 11.33, 11.2], [2.87, 7.0, 7.34], [10.59, 2.23, 0.22], [6.99, 0.03, 8.63], [2.44, 11.27, 4.93], [10.8, 2.27, 8.15], [1.73, 2.82, 10.75], [9.11, 5.4, 7.43], [10.18, 6.07, 5.47], [1.17, 12.22, 1.75], [7.99, 10.29, 12.2], [1.23, 10.34, 3.12], [7.85, 12.24, 10.86], [3.75, 0.6, 7.65], [8.55, 7.0, 10.31], [8.3, 4.63, 10.72], [2.8, 9.3, 12.32], [0.11, 9.26, 9.86], [5.5, 3.17, 9.66], [0.3, 0.18, 8.44], [11.78, 5.48, 10.46], [9.27, 11.07, 1.41], [4.64, 6.36, 10.82], [8.64, 2.14, 1.49], [1.67, 3.77, 7.43], [4.94, 11.75, 9.13], [7.66, 11.53, 3.02], [10.59, 9.43, 2.43], [6.13, 9.4, 0.63], [5.28, 9.44, 9.33], [12.55, 6.65, 12.49], [6.91, 2.33, 8.05], [5.35, 5.31, 8.82], [7.25, 11.3, 6.74], [10.27, 4.31, 11.85], [11.51, 10.15, 11.6], [7.08, 1.31, 12.54], [4.06, 8.96, 7.4], [4.7, 1.13, 5.46], [11.84, 10.21, 4.28], [7.46, 7.69, 1.42], [5.39, 6.54, 3.93], [8.96, 8.12, 12.27], [8.66, 0.94, 3.46], [11.2, 5.15, 1.27], [4.41, 10.36, 4.09], [11.54, 8.63, 8.04], [6.18, 2.89, 5.84], [0.34, 11.84, 12.27], [4.83, 8.6, 11.46], [2.53, 6.57, 9.7], [2.99, 1.75, 3.85], [2.08, 10.15, 6.95], [12.4, 1.9, 9.84], [2.29, 8.6, 1.92], [7.3, 8.3, 8.81], [8.63, 9.58, 7.32], [8.99, 7.97, 3.13], [1.25, 0.7, 4.95], [6.51, 3.42, 11.68], [10.05, 11.58, 10.45], [1.67, 1.42, 7.1], [10.97, 0.05, 7.15], [9.84, 5.75, 3.12], [11.15, 8.41, 0.42], [4.76, 4.66, 5.14], [5.51, 11.09, 2.12], [8.98, 8.1, 5.46], [6.7, 7.61, 5.53], [1.18, 4.7, 9.56], [3.59, 8.14, 3.82], [4.18, 0.03, 11.13], [6.95, 6.38, 7.51], [3.0, 1.1, 1.59], [3.64, 1.85, 9.77], [8.1, 4.19, 2.63], [11.37, 0.64, 11.37], [1.51, 6.41, 1.66], [8.84, 3.47, 8.68], [8.1, 2.87, 4.59], [1.76, 7.35, 5.27], [5.7, 9.74, 5.9], [5.04, 0.31, 0.68]]}}, "density": {"method": "It's an input.", "g_per_cm3": 2.26}, "pressure": {"method": "The static pressure at that density, in r²SCAN+rVV10 by our DFT code.", "known_error": "It was within 1.5 GPa of VASP's in 19 films. It depends on the quench, and isn't a prediction of a deposited film's stress.", "gpa": 2.2}, "thermal_conductivity": {"method": "Calculated by the harmonic theory of Allen and Feldman, in r²SCAN+rVV10 without spin, by our plane-wave PAW DFT code. That relaxed the cell's atoms again at its volume, to 0.003 eV/Å, and found its force constants by perturbation theory, at 500 eV and the k-point (¼, ¼, ¼). They were interpolated to 4×4×4 wavevectors. The long-ranged forces of the Born charges are left out in this cell, where the filled and empty levels at that k-point, which may be a defect's, lie within 0.5 eV, and the levels there are smeared by 0.05 eV. A mode's diffusivity sums its couplings to the others by the heat flux, and we gave that sum's delta function a Gaussian's standard deviation of 1.1 meV, which is four spacings of the lower half of the modes. The modes have Bose–Einstein statistics, and the structure is frozen at every temperature. Anharmonicity, the long free paths of sound waves, any electrons' heat and a film's interfaces are left out.", "known_error": "It failed its check, and can read far too low. For 17 films of silicon nitride, silicon and carbon at room temperature, it gave a median 0.7 of the measured value, and 0.4 to 1.0 for eight in ten. It told them apart no better than one constant does. Hydrogenated silicon came out at a third of the measured value, and a bulk diamond-like carbon at under a tenth. Three carbon films read 0.8 to 1.5 at room temperature, and 0.4 to 0.9 at 100 K.", "cautions": ["Some of these results are doubtful; see the notes after them."], "at_300_k_w_per_m_k": 0.719, "along_x_y_and_z_at_300_k_w_per_m_k": [0.618, 0.729, 0.809], "by_temperature_w_per_m_k": {"100 K": 0.434, "150 K": 0.566, "200 K": 0.644, "250 K": 0.69, "300 K": 0.719, "400 K": 0.751, "500 K": 0.768, "600 K": 0.777}, "notes_on_the_results": {"cautions": ["In this cell, halving or doubling the Gaussian changes the value at 300 K by 12%.", "In this cell, halving or doubling the Gaussian changes the value at 100 K by 18%."]}}, "run_times": ["r²SCAN+rVV10 relaxation, perturbation theory and Allen–Feldman sums in our DFT code (109 atoms): 1,617 s on 16 vCPUs (AMD EPYC)."]}